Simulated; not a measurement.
{"property": "capture of carriers at a defect's level", "host": "diamond", "formula": "C", "space_group": "Fd-3m", "defect": "Ge on a site of C next to Mg on a site of C", "symbol": "Ge_C–Mg_C", "level": "(+1/0)", "series": ["Capture at the levels of Ge_C–Mg_C in diamond", "Capture at the (+1/0) level of Ge_C in diamond, alone and with a neighbouring defect", "Capture at the (+1/0) level of Mg_C in diamond, alone and with a neighbouring defect"], "method": "Every value is calculated by DFT, and not measured, in our plane-wave PAW DFT code. Each is under its method's name: the screened hybrid HSE06; DD-r²SCAN, which is r²SCAN with a share of 1/ε∞ = 0.173 of unscreened exact exchange; the middle-range hybrid HISS; or plain r²SCAN, whose gap is too narrow. The cell has 216 sites, on r²SCAN's lattice, with a shifted 2×2×2 k-mesh and smooth cutoffs centred on 390 eV (HSE06, DD-r²SCAN, HISS and r²SCAN). Each charge's start came from a search of many sites, shapes and spins in r²SCAN and HSE06, on an earlier build. HSE06 relaxed those starts. To find two states that a downhill path joins, one charge's structure is then given the other charge and relaxed. Each method relaxed both states at those spins, and followed each along the line through the minima, with closed shells kept unpolarised. Lower electronic states were searched for at both minima's structures, and not at the other points. The points take a looser SCF tolerance than the default, which moved a test's energy by under 0.2 meV. Where the carrier leaves its orbital on the defect, the difference of the two curves is extended as a straight line. Levels have Kumagai and Oba's correction (Phys. Rev. B 89, 195205), and count from that method's own band edges. Cross-sections follow Alkauskas, Yan and Van de Walle (Phys. Rev. B 90, 075202), on each method's anharmonic curves. All take HSE06's electron–phonon coupling with the bands within 26 meV of the edge, uncorrected for the cell's charge, and a point charge's Sommerfeld factor at HSE06's harmonic mean mass. That analysis is by our own code. There is no spin–orbit coupling, dispersion term, vibrational entropy or narrowing of the gap by vibrations.", "lab_check": {"result": "This kind missed most of the marks that were set before it was compared with measurements. Only its levels passed. The figures are HSE06's, mostly for Si, Ge and GaN, and no gate oxide or silicon nitride was checked.", "levels": "Passed in HSE06 and DD-r²SCAN, and missed in the other two. 55 of 57 were found, and missed by 0.13 eV on average (10% of the gap), and by up to 0.67. DD-r²SCAN's missed by 0.13, HISS's by 0.18 and r²SCAN's by 0.28. Differences within a host missed by 0.14 eV, which is 90% of their mean size, though those over 0.2 eV had the right sign in 93% of pairs. The only three in oxides (Ga₂O₃ and ZnO) were all about 0.4 eV too shallow (34 to 71% of their depth). HSE06's gaps of GaN and AlN are 8% too narrow, and the other hybrids' 5 to 16% too wide. Oxides' gaps may be further off.", "relaxation_energies": "Missed. 20 were too large by 0.17 eV on average (53% of the measured mean), as an offset and not a factor, and the other hybrids' were larger still. In GaN about 0.07 eV of that comes from how the measured ones are defined. Changes within a host were good to 28%, and those over 0.1 eV had the right sign in 96% of pairs. Ten phonon energies were 37% too low, largely as they leave out the ions beyond the cell.", "light": "Missed. All 16 energies were too low, by 0.45 eV on average (17%; DD-r²SCAN's missed by 12% and HISS's by 11%) and by up to 1.3 in ZnO, though changes over 0.2 eV within a host all had the right sign. Ten widths in GaN were within 11% on average, but their order was unreliable.", "cross_sections": "Missed badly. 30 of 44 got a value. The 16 that release under three times their relaxation energy were off by a median factor of 10, and by up to 10⁵. The other 14 were off by a median factor of about 6,000, and by up to 10¹⁰ or more, nearly all too low, as were all 7 at attractive centres.", "barriers": "Missed. The cross-sections' own had a value for only 11, which missed by 0.02 eV on average, or as much as their size. Of the 16 classical barriers on the curves, 8 were under 0.1 eV, and the rest were 0.12 to 2.3 eV. So a high barrier or a small cross-section here doesn't show that the real capture is slow."}, "known_error": "A random sample, of 69 levels of 25 defects, was repeated in HSE06 in a cell about twice as large, at one k-point. In gaps over 2 eV the levels moved by 0.3% of the gap on average, the relaxation energies by 1.5% of their mean and the barriers by 5% of theirs. In narrower gaps those were 1.3%, 7% and 27%, the last mostly in a few cases. Cross-sections typically moved under twofold, but at worst by over 10⁵ (in Ge). By the later, fuller set of those repeats, about one in nine distances between the minima, and one in seven Huang–Rhys factors, moved by 10% or more. Searching 26 crossings in all coordinates changed their barriers by about 20% of their mean, and lowered 5 by over 0.1 eV. In a small cell, VASP's HSE06 repeated 172 sums of the two relaxation energies to 0.3% of their mean in the wider gaps, and to 0.5% in the narrower. In one more it ended in another electronic state, and was 55% higher. A barrier that rests on an extended curve is rough. Searching 61 defects again, with three times the random moves, found a lower state at 7 of their 183 stable charges (4%).", "definitions": "Q is the mass-weighted distance along the straight line from the higher charge's minimum (x = 0) to the lower's (x = 1). A charge's relaxation energy is its energy at the other's structure above its own minimum. Its phonon energy is from the cell's curvature along Q about that minimum, and its Huang–Rhys factor counts the phonons in its relaxation. A barrier on the curves is the least classical energy at which the two states meet, with the carrier at its band's edge. Tunnelling or a crossing off the line can make a real activation energy far lower, and a repulsive centre's field adds to it. Marcus's is (released − λ)²/4λ, for the mean relaxation energy λ, where the two are within twofold. A capture is inverted if it releases more than the final charge's relaxation energy. Light's energies are vertical ones, between the level and that band's edge. They're given where they lie in the gap and both charges keep the carrier on the defect, and don't show that it glows. A width is at half height, for a Gaussian. It takes one vibration along the line for all those in the cell, and so is narrower than they would give wherever soft and stiff ones both take part. A cross-section is for direct capture by many phonons alone, into one final structure, and is the coefficient over √(3kT/m), with the density-of-states mass. It leaves out capture through excited or hydrogen-like states, other vibrations, Auger capture and light, so a real one can be far larger. The carrier is taken to be in its band, though many oxides trap holes by themselves. A host's atom between the sites, with an empty site beside it, has sometimes just swung aside by about 1 Å, with its bonds whole. A small v is a vacancy.", "notes_with_values_in_HSE06_unless_they_name_another_method": ["Some of these results are doubtful; see the notes after them."], "band_gap_eV": {"HSE06": 5.29, "DD-r²SCAN": 5.59, "HISS": 6.02, "r²SCAN": 4.36}, "level_above_valence_band_eV": {"HSE06": 0.49, "DD-r²SCAN": 0.61, "HISS": 0.7, "r²SCAN": 0.21}, "distance_between_the_minima_u½Å": {"HSE06": 0.65, "DD-r²SCAN": 0.72, "HISS": 0.95, "r²SCAN": 0.21}, "longest_move_of_an_atom_Å": {"HSE06": 0.1, "DD-r²SCAN": 0.11, "HISS": 0.14, "r²SCAN": 0.03}, "states": [{"charge": 1, "net_spin_μB": 1, "structure_in_HSE06": "One Mg lies between the sites, with 9 C at 1.83 to 2.13 Å and 1 Ge at 2.26 Å. One Ge lies 0.35 Å from a 4-fold site of C, with 5 C at 1.84 to 2.35 Å and 1 Mg at 2.26 Å. A 4-fold site of C is empty, 1.07 Å from the Mg and 1.19 Å from the Ge. Those two atoms are 2.26 Å apart.", "relaxation_is_a_rough_one_from_an_extended_curve_in": "r²SCAN", "relaxation_energy_eV": {"HSE06": 0.12, "DD-r²SCAN": 0.14, "HISS": 0.22, "r²SCAN": 0.04}, "phonon_energy_meV": {"HSE06": 50, "DD-r²SCAN": 49, "HISS": 49, "r²SCAN": 87}, "Huang_Rhys_factor": {"HSE06": 2.5, "DD-r²SCAN": 2.8, "HISS": 4.5, "r²SCAN": 0.5}}, {"charge": 0, "net_spin_μB": 0, "structure_in_HSE06": "One Mg lies between the sites, with 9 C at 1.83 to 2.12 Å and 1 Ge at 2.22 Å. One Ge lies 0.40 Å from a 4-fold site of C, with 6 C at 1.86 to 2.33 Å and 1 Mg at 2.22 Å. A 4-fold site of C is empty, 1.08 Å from the Mg and 1.15 Å from the Ge. Those two atoms are 2.22 Å apart.", "relaxation_energy_eV": {"HSE06": 0.2, "DD-r²SCAN": 0.23, "HISS": 0.34, "r²SCAN": 0.05}, "phonon_energy_meV": {"HSE06": 64, "DD-r²SCAN": 63, "HISS": 58, "r²SCAN": 97}, "Huang_Rhys_factor": {"HSE06": 3.1, "DD-r²SCAN": 3.7, "HISS": 5.9, "r²SCAN": 0.53}}], "electron_capture": {"reaction": "Ge_C–Mg_C(+1) + e⁻ → Ge_C–Mg_C(0)", "centre": "attractive", "energy_released_eV": {"HSE06": 4.8, "DD-r²SCAN": 4.97, "HISS": 5.32, "r²SCAN": 4.15}, "barrier_rests_on_an_extended_curve_in": "HSE06, DD-r²SCAN and HISS", "barrier_on_the_curves_eV": {"HSE06": "over 2.5", "DD-r²SCAN": "over 2.5", "HISS": "over 2.5", "r²SCAN": "over 2.5"}, "Marcus's_barrier_eV": {"HSE06": "over 2.5", "DD-r²SCAN": "over 2.5", "HISS": "over 2.5", "r²SCAN": "over 2.5"}, "emitted_light_eV": {"HSE06": 4.6, "DD-r²SCAN": 4.74, "HISS": 4.97, "r²SCAN": 4.1}, "its_width_at_0_K_eV": {"HSE06": 0.29, "DD-r²SCAN": 0.31, "HISS": 0.34, "r²SCAN": 0.17}, "absorbed_light_that_frees_the_carrier_eV": {"HSE06": 4.93, "DD-r²SCAN": 5.11, "HISS": 5.53}, "doubts_on_the_cross_section": "In HSE06 the capture releases over three times its relaxation energy, where one vibration gives far too little, and other routes usually take over. The coupling is that of one of several orbitals of nearly the same energy, so the carrier's own may differ. An attractive centre often captures much faster through its hydrogen-like states.", "direct_multiphonon_cross_section_at_300_K_cm²": {"HSE06": "under 1e-24", "DD-r²SCAN": "under 1e-24", "HISS": "under 1e-24", "r²SCAN": "under 1e-24"}, "in_HSE06": {"coupling_eV_per_u½Å": 0.052, "coupling_taken_at": "Ge_C–Mg_C(0)", "Sommerfeld_factor_at_300_K": 17.0}}, "hole_capture": {"reaction": "Ge_C–Mg_C(0) + h⁺ → Ge_C–Mg_C(+1)", "centre": "neutral", "energy_released_eV": {"HSE06": 0.49, "DD-r²SCAN": 0.61, "HISS": 0.7, "r²SCAN": 0.21}, "barrier_rests_on_an_extended_curve_in": "HSE06, DD-r²SCAN and r²SCAN", "barrier_on_the_curves_eV": {"HISS": "not found, as the level stops moving"}, "Marcus's_barrier_eV": {"HSE06": 0.17, "DD-r²SCAN": 0.25, "HISS": 0.16, "r²SCAN": 0.14}, "emitted_light_eV": {"HSE06": 0.37, "DD-r²SCAN": 0.48, "HISS": 0.49}, "its_width_at_0_K_eV": {"HSE06": 0.16, "DD-r²SCAN": 0.16, "HISS": 0.19}, "absorbed_light_that_frees_the_carrier_eV": {"HSE06": 0.69, "DD-r²SCAN": 0.85, "HISS": 1.05, "r²SCAN": 0.26}, "doubts_on_the_cross_section": "In HSE06 the capture releases over three times its relaxation energy, where one vibration gives far too little, and other routes usually take over. With the coupling at Ge_C–Mg_C(0) instead, HSE06 gives 3.5e-17 cm².", "direct_multiphonon_cross_section_at_300_K_cm²": {"HSE06": 3.6e-16, "DD-r²SCAN": 2.6e-17, "r²SCAN": 4e-15}, "its_range_among_the_hybrids_in_decades": 1.1, "in_HSE06": {"coupling_eV_per_u½Å": 0.16, "coupling_taken_at": "Ge_C–Mg_C(+1)", "Sommerfeld_factor_at_300_K": 1.0, "coefficient_at_300_K_cm³_per_s": 5.4e-09, "cross_section_cm²": {"150 K": 3.7e-16, "450 K": 4.7e-16}, "its_activation_energy_near_300_K_eV": 0.01}}, "agreement_between_methods": {"the_level_lies": {"in the gap's lower half": "HSE06, DD-r²SCAN, HISS and r²SCAN"}, "the_lower_barrier_on_the_curves_is": {"the hole's": "HSE06, DD-r²SCAN and r²SCAN"}, "the_electron's_capture_is": {"inverted": "HSE06, DD-r²SCAN, HISS and r²SCAN"}, "the_hole's_capture_is": {"inverted": "HSE06, DD-r²SCAN, HISS and r²SCAN"}, "range_of_λ_among_the_hybrids_as_percent_of_its_mean": 56}, "atoms_in_HSE06": {"orbital_that_takes_the_carrier": "By Löwdin's projections at x = 0.5 and one k-point, which can make like atoms differ, it has 34% on C4 (mostly p), 9% on C3 (mostly p), 6% on C1 (mostly p) and 6% on C2 (mostly p), and 11% on the half of the atoms that is furthest from the defect.", "bonds_and_near_distances_that_change_most_Å_from_+1_to_0": ["C4–Ge1 2.487 → 2.331", "C9–C4 1.594 → 1.633", "Mg1–Ge1 2.257 → 2.221", "C4–Mg1 1.859 → 1.827", "C3–Ge1 1.836 → 1.860", "C10–C11 1.536 → 1.512"], "columns": "atom | place at x = 0, in Å from the defect's middle | move to x = 1, in Å | moments at x = 0 and 1, in μB", "nearest_atoms": ["Mg1 | 0.62 -0.65 0.65 | 0.02 0.00 0.00 | 0.04 0.00", "Ge1 | -0.64 0.68 -0.68 | 0.00 -0.04 0.04 | 0.01 0.00", "C1 | 0.96 -0.99 -1.12 | 0.01 0.01 0.00 | 0.04 0.00", "C2 | 0.96 1.12 0.99 | 0.01 0.00 -0.01 | 0.04 0.00", "C3 | 0.17 1.84 -1.84 | -0.01 -0.02 0.02 | 0.06 0.00", "C4 | -1.15 -1.05 1.05 | 0.02 0.07 -0.07 | 0.33 0.00", "C5 | -1.82 -0.17 -1.83 | 0.00 0.00 0.01 | 0.01 0.00", "C6 | -1.82 1.83 0.17 | 0.00 -0.01 0.00 | 0.01 0.00", "C7 | 1.85 0.06 1.86 | 0.01 0.01 0.00 | 0.00 0.00", "C8 | 1.85 -1.86 -0.06 | 0.01 0.00 -0.01 | 0.00 0.00", "C9 | -0.07 -1.87 1.87 | -0.01 0.01 -0.01 | 0.03 0.00", "C10 | -1.83 -0.02 1.85 | -0.01 -0.01 0.00 | 0.03 0.00", "C11 | -2.70 -0.92 2.74 | 0.00 0.01 0.00 | 0.04 0.00"]}, "curves_in_HSE06": {"columns": "x | Q in u½Å | the cell's energy in eV above its own minimum, of Ge_C–Mg_C(+1) | of Ge_C–Mg_C(0). Brackets mark a point that the curve leaves out, as one charge's electrons are changing their state there or before it, and a dash one that wasn't obtained.", "points": ["-4.12 | -2.68 | 2.602 | (4.437)", "-3.07 | -2.00 | 1.406 | 2.913", "-2.07 | -1.35 | 0.617 | 1.722", "-1.05 | -0.69 | 0.152 | 0.804", "0.00 | 0.00 | 0.000 | 0.200", "0.25 | 0.16 | 0.008 | 0.114", "0.50 | 0.33 | 0.031 | 0.051", "0.75 | 0.49 | 0.070 | 0.013", "1.00 | 0.65 | 0.124 | 0.000", "1.82 | 1.19 | (0.269) | 0.149", "2.64 | 1.72 | – | 0.621", "3.41 | 2.22 | – | 1.427", "4.17 | 2.71 | – | 2.639"]}, "host_crystal": {"primitive_cell_Å": ["0.0000 1.7799 -1.7799", "-1.7799 -1.7799 0.0000", "0.0000 1.7799 1.7799"], "supercell_matrix": [[-3, 0, 3], [-3, 0, -3], [-3, -6, -3]], "nearest_image_Å": 10.7, "means_over_directions_in_r²SCAN": {"optical_permittivity": 5.78, "static_permittivity": 5.78}, "masses_of_one_band_and_valley_in_HSE06": {"electron": {"density_of_states": 0.48, "harmonic_mean": 0.37}, "hole": {"density_of_states": 0.61, "harmonic_mean": 0.33}}}, "notes_on_the_results": {"notes_with_values_in_HSE06_unless_they_name_another_method": ["In Ge_C–Mg_C(+1), Mg has left its site.", "In Ge_C–Mg_C(0), Mg has left its site.", "In HISS the level stops moving along the line before it reaches the valence band. An excited state, which an extended curve may follow, or other motions could still take it there, so this doesn't show that holes are captured slowly."]}, "run_times": ["HSE06 relaxation and search for lower electronic states in our DFT code, 3 runs (216 atoms): 29 to 42 s each on one H100.", "HSE06 in our DFT code: both charges' relaxations, the points of both curves, and the searches for lower electronic states (216 atoms): 187 s on one H100.", "HSE06 relaxation of the perfect supercell, and band edges in the primitive cell, in our DFT code (216 atoms): 9 s on one H200.", "HSE06 electron–phonon couplings with the band edges in our DFT code (216 atoms): 103 s on one H100.", "DD-r²SCAN in our DFT code: both charges' relaxations, the points of both curves, and the searches for lower electronic states (216 atoms): 273 s on one H100.", "DD-r²SCAN relaxation of the perfect supercell, and band edges in the primitive cell, in our DFT code (216 atoms): 15 s on one H200.", "HISS in our DFT code: both charges' relaxations, the points of both curves, and the searches for lower electronic states (216 atoms): 253 s on one H100.", "HISS relaxation of the perfect supercell, and band edges in the primitive cell, in our DFT code (216 atoms): 27 s on one H200.", "r²SCAN in our DFT code: both charges' relaxations, the points of both curves, and the searches for lower electronic states (216 atoms): 773 s on 32 vCPUs (AMD EPYC 9755).", "r²SCAN relaxation of the perfect supercell, and band edges in the primitive cell, in our DFT code (216 atoms): 27 s on 32 vCPUs (Intel Xeon)."]}